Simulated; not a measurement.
{"series": "A molecule breaks one of a surface atom's bonds (the etchant: HF; the surface: amorphous Si₃N₄ with 4.3 NH₂ and 4.3 NH per nm²; the site: 1; the bond: to *N (a back bond); the atom's end groups: F₂; the atom's bonds to the solid: 2; the earlier steps: 1 × HF)", "what_changes": "the proton's relay", "about": "These values are gathered from the members' own records, and the series may have further members that aren't given here. A pair of members is compared in the methods that have both. The methods disagree on it if two put it in opposite orders, each by more than any stated margin, and it's otherwise too close to tell if one is within that margin. Signs are counted likewise. A percentage is null where the mean size is within the margin. Agreement between methods doesn't show that they're right.", "quantities": [{"quantity": "the barrier from the lowest earlier minimum on the surface to the saddle, in eV", "methods_and_checks": ["Plane-wave PAW DFT on slabs in VASP 6.6.1, with no zero-point terms. A learned potential proposed the structures, r²SCAN+rVV10 converged them, and any other method is a single point on those. Where 17 saddles from the same search were set against experiments, mostly for small molecules on silicon and metals, r²SCAN+rVV10's energy from the gas was off by 0.38 eV on average (70% of their mean size), and too low in 16. Against seven measured activation energies of eliminations from silanes, halodisilanes and germanes in the gas, r²SCAN+rVV10 with zero-point terms was off by 0.18 eV on average (8%), and missed our mark on the changes between like reactions (0.28 eV off, or about 100% of their mean size). On those molecules ωB97M-V (7%) and CCSD(T) (5%) met our marks. The highest step of one atom's removal didn't predict the measured activation energies of eight whole etches of Si and SiO₂, and missed our mark. Three of those, all by halogens or their atoms, had a stage for which no path to a stable product was found, and the other five were off by 0.8 eV on average (about 80%). These checks, and any counts of repeated searches, are from calculations in our DFT code, another code. The quickest 26 of 28 steps that were searched afresh in both codes had the same sort of outcome, though in one a search found only a part of the path. Their r²SCAN+rVV10 barriers and other energies differed by a mean 0.018 eV (under 2%), and by at most 0.05 eV but for two reaction energies (0.13 and 0.28 eV), whose searches probably found different products. The other 2 weren't compared. RPBE has no dispersion term, so can put a state that dispersion binds, as it does a large adsorbed molecule, far too high. The methods' agreement is therefore also counted without it."], "members": [{"member": "HF", "note": "Its own record lists a doubt. In its adsorbed complex a proton is shared or has passed to a base.", "r²SCAN+rVV10": 1.21, "HSE06-D3(BJ)": 1.27, "rev-vdW-DF2": 1.17, "RPBE": 1.18}, {"member": "H₂O", "note": "Its own record lists a doubt. In its adsorbed complex a proton is shared or has passed to a base. A proton is held on the way by the surface's own N, so the surface helps this path as a base or a relay would. ", "r²SCAN+rVV10": 1.13, "HSE06-D3(BJ)": 1.25, "rev-vdW-DF2": 1.11, "RPBE": 1.22}, {"member": "NH₃", "note": "Its own record lists a doubt.", "r²SCAN+rVV10": 0.98, "HSE06-D3(BJ)": 1.08, "rev-vdW-DF2": 1.0, "RPBE": 1.13}, {"member": "a group of the surface", "note": "Its own record lists a doubt.", "r²SCAN+rVV10": 1.11, "HSE06-D3(BJ)": 1.17, "rev-vdW-DF2": 1.13, "RPBE": 0.85}, {"member": "none", "note": "Its own record lists a doubt.", "r²SCAN+rVV10": 1.38, "HSE06-D3(BJ)": 1.44, "rev-vdW-DF2": 1.32, "RPBE": 1.36}], "agreement": {"margin": 0.03, "all methods but RPBE": {"on_each_member's_sign": {"agree": 5, "disagree": 0}, "on_each_pair's_order": {"agree": 8, "disagree": 0, "too_close_to_tell": 2}}, "all methods": {"on_each_member's_sign": {"agree": 5, "disagree": 0}, "on_each_pair's_order": {"agree": 7, "disagree": 2, "too_close_to_tell": 1}}, "HSE06-D3(BJ) against r²SCAN+rVV10": {"on_each_member's_sign": {"agree": 5, "disagree": 0}, "on_each_pair's_order": {"agree": 8, "disagree": 0, "too_close_to_tell": 2}, "mean_difference": 0.08, "mean_absolute_difference_as_percent_of_the_mean_size": 6.9, "mean_absolute_difference_in_changes_between_members_as_percent_of_their_mean_size": 17.8}, "rev-vdW-DF2 against r²SCAN+rVV10": {"on_each_member's_sign": {"agree": 5, "disagree": 0}, "on_each_pair's_order": {"agree": 9, "disagree": 0, "too_close_to_tell": 1}, "mean_difference": -0.016, "mean_absolute_difference_as_percent_of_the_mean_size": 2.8, "mean_absolute_difference_in_changes_between_members_as_percent_of_their_mean_size": 24.4}, "RPBE against r²SCAN+rVV10": {"on_each_member's_sign": {"agree": 5, "disagree": 0}, "on_each_pair's_order": {"agree": 7, "disagree": 2, "too_close_to_tell": 1}, "mean_difference": -0.014, "mean_absolute_difference_as_percent_of_the_mean_size": 9.5, "mean_absolute_difference_in_changes_between_members_as_percent_of_their_mean_size": 104.4}}}, {"quantity": "the largest rise on the whole way from the reactants to the products, any desorption included, in eV", "methods_and_checks": ["Plane-wave PAW DFT on slabs in VASP 6.6.1, with no zero-point terms. A learned potential proposed the structures, r²SCAN+rVV10 converged them, and any other method is a single point on those. Where 17 saddles from the same search were set against experiments, mostly for small molecules on silicon and metals, r²SCAN+rVV10's energy from the gas was off by 0.38 eV on average (70% of their mean size), and too low in 16. Against seven measured activation energies of eliminations from silanes, halodisilanes and germanes in the gas, r²SCAN+rVV10 with zero-point terms was off by 0.18 eV on average (8%), and missed our mark on the changes between like reactions (0.28 eV off, or about 100% of their mean size). On those molecules ωB97M-V (7%) and CCSD(T) (5%) met our marks. The highest step of one atom's removal didn't predict the measured activation energies of eight whole etches of Si and SiO₂, and missed our mark. Three of those, all by halogens or their atoms, had a stage for which no path to a stable product was found, and the other five were off by 0.8 eV on average (about 80%). These checks, and any counts of repeated searches, are from calculations in our DFT code, another code. The quickest 26 of 28 steps that were searched afresh in both codes had the same sort of outcome, though in one a search found only a part of the path. Their r²SCAN+rVV10 barriers and other energies differed by a mean 0.018 eV (under 2%), and by at most 0.05 eV but for two reaction energies (0.13 and 0.28 eV), whose searches probably found different products. The other 2 weren't compared. RPBE has no dispersion term, so can put a state that dispersion binds, as it does a large adsorbed molecule, far too high. The methods' agreement is therefore also counted without it."], "members": [{"member": "HF", "note": "Its own record lists a doubt. In its adsorbed complex a proton is shared or has passed to a base.", "r²SCAN+rVV10": 1.21, "HSE06-D3(BJ)": 1.27, "rev-vdW-DF2": 1.17, "RPBE": 1.18}, {"member": "H₂O", "note": "Its own record lists a doubt. In its adsorbed complex a proton is shared or has passed to a base. A proton is held on the way by the surface's own N, so the surface helps this path as a base or a relay would. ", "r²SCAN+rVV10": 1.13, "HSE06-D3(BJ)": 1.25, "rev-vdW-DF2": 1.11, "RPBE": 1.22}, {"member": "NH₃", "note": "Its own record lists a doubt.", "r²SCAN+rVV10": 0.98, "HSE06-D3(BJ)": 1.08, "rev-vdW-DF2": 1.0, "RPBE": 1.13}, {"member": "a group of the surface", "note": "Its own record lists a doubt.", "r²SCAN+rVV10": 1.11, "HSE06-D3(BJ)": 1.17, "rev-vdW-DF2": 1.13, "RPBE": 0.85}, {"member": "none", "note": "Its own record lists a doubt.", "r²SCAN+rVV10": 1.38, "HSE06-D3(BJ)": 1.44, "rev-vdW-DF2": 1.32, "RPBE": 1.36}], "agreement": {"margin": 0.03, "all methods but RPBE": {"on_each_member's_sign": {"agree": 5, "disagree": 0}, "on_each_pair's_order": {"agree": 8, "disagree": 0, "too_close_to_tell": 2}}, "all methods": {"on_each_member's_sign": {"agree": 5, "disagree": 0}, "on_each_pair's_order": {"agree": 7, "disagree": 2, "too_close_to_tell": 1}}, "HSE06-D3(BJ) against r²SCAN+rVV10": {"on_each_member's_sign": {"agree": 5, "disagree": 0}, "on_each_pair's_order": {"agree": 8, "disagree": 0, "too_close_to_tell": 2}, "mean_difference": 0.08, "mean_absolute_difference_as_percent_of_the_mean_size": 6.9, "mean_absolute_difference_in_changes_between_members_as_percent_of_their_mean_size": 17.8}, "rev-vdW-DF2 against r²SCAN+rVV10": {"on_each_member's_sign": {"agree": 5, "disagree": 0}, "on_each_pair's_order": {"agree": 9, "disagree": 0, "too_close_to_tell": 1}, "mean_difference": -0.016, "mean_absolute_difference_as_percent_of_the_mean_size": 2.8, "mean_absolute_difference_in_changes_between_members_as_percent_of_their_mean_size": 24.4}, "RPBE against r²SCAN+rVV10": {"on_each_member's_sign": {"agree": 5, "disagree": 0}, "on_each_pair's_order": {"agree": 7, "disagree": 2, "too_close_to_tell": 1}, "mean_difference": -0.014, "mean_absolute_difference_as_percent_of_the_mean_size": 9.5, "mean_absolute_difference_in_changes_between_members_as_percent_of_their_mean_size": 104.4}}}, {"quantity": "the saddle's energy from the gas, in eV", "methods_and_checks": ["Plane-wave PAW DFT on slabs in VASP 6.6.1, with no zero-point terms. A learned potential proposed the structures, r²SCAN+rVV10 converged them, and any other method is a single point on those. Where 17 saddles from the same search were set against experiments, mostly for small molecules on silicon and metals, r²SCAN+rVV10's energy from the gas was off by 0.38 eV on average (70% of their mean size), and too low in 16. Against seven measured activation energies of eliminations from silanes, halodisilanes and germanes in the gas, r²SCAN+rVV10 with zero-point terms was off by 0.18 eV on average (8%), and missed our mark on the changes between like reactions (0.28 eV off, or about 100% of their mean size). On those molecules ωB97M-V (7%) and CCSD(T) (5%) met our marks. The highest step of one atom's removal didn't predict the measured activation energies of eight whole etches of Si and SiO₂, and missed our mark. Three of those, all by halogens or their atoms, had a stage for which no path to a stable product was found, and the other five were off by 0.8 eV on average (about 80%). These checks, and any counts of repeated searches, are from calculations in our DFT code, another code. The quickest 26 of 28 steps that were searched afresh in both codes had the same sort of outcome, though in one a search found only a part of the path. Their r²SCAN+rVV10 barriers and other energies differed by a mean 0.018 eV (under 2%), and by at most 0.05 eV but for two reaction energies (0.13 and 0.28 eV), whose searches probably found different products. The other 2 weren't compared. RPBE has no dispersion term, so can put a state that dispersion binds, as it does a large adsorbed molecule, far too high. The methods' agreement is therefore also counted without it."], "members": [{"member": "HF", "note": "Its own record lists a doubt. In its adsorbed complex a proton is shared or has passed to a base.", "r²SCAN+rVV10": -0.45, "HSE06-D3(BJ)": -0.2, "rev-vdW-DF2": -0.38, "RPBE": 0.32}, {"member": "H₂O", "note": "Its own record lists a doubt. In its adsorbed complex a proton is shared or has passed to a base. A proton is held on the way by the surface's own N, so the surface helps this path as a base or a relay would. ", "r²SCAN+rVV10": -0.33, "HSE06-D3(BJ)": -0.05, "rev-vdW-DF2": -0.24, "RPBE": 0.68}, {"member": "NH₃", "note": "Its own record lists a doubt.", "r²SCAN+rVV10": -0.37, "HSE06-D3(BJ)": -0.16, "rev-vdW-DF2": -0.25, "RPBE": 0.67}, {"member": "a group of the surface", "note": "Its own record lists a doubt.", "r²SCAN+rVV10": 0.28, "HSE06-D3(BJ)": 0.41, "rev-vdW-DF2": 0.37, "RPBE": 0.45}, {"member": "none", "note": "Its own record lists a doubt.", "r²SCAN+rVV10": 0.55, "HSE06-D3(BJ)": 0.68, "rev-vdW-DF2": 0.56, "RPBE": 0.95}], "agreement": {"margin": 0.03, "all methods but RPBE": {"on_each_member's_sign": {"agree": 5, "disagree": 0}, "on_each_pair's_order": {"agree": 9, "disagree": 0, "too_close_to_tell": 1}}, "all methods": {"on_each_member's_sign": {"agree": 2, "disagree": 3}, "on_each_pair's_order": {"agree": 7, "disagree": 2, "too_close_to_tell": 1}}, "HSE06-D3(BJ) against r²SCAN+rVV10": {"on_each_member's_sign": {"agree": 5, "disagree": 0}, "on_each_pair's_order": {"agree": 10, "disagree": 0}, "mean_difference": 0.2, "mean_absolute_difference_as_percent_of_the_mean_size": 50.5, "mean_absolute_difference_in_changes_between_members_as_percent_of_their_mean_size": 15.8}, "rev-vdW-DF2 against r²SCAN+rVV10": {"on_each_member's_sign": {"agree": 5, "disagree": 0}, "on_each_pair's_order": {"agree": 9, "disagree": 0, "too_close_to_tell": 1}, "mean_difference": 0.076, "mean_absolute_difference_as_percent_of_the_mean_size": 19.2, "mean_absolute_difference_in_changes_between_members_as_percent_of_their_mean_size": 9.1}, "RPBE against r²SCAN+rVV10": {"on_each_member's_sign": {"agree": 2, "disagree": 3}, "on_each_pair's_order": {"agree": 7, "disagree": 2, "too_close_to_tell": 1}, "mean_difference": 0.678, "mean_absolute_difference_as_percent_of_the_mean_size": 171.2, "mean_absolute_difference_in_changes_between_members_as_percent_of_their_mean_size": 88.7}}}, {"quantity": "the adsorption energy, in eV", "methods_and_checks": ["Plane-wave PAW DFT on slabs in VASP 6.6.1, with no zero-point terms. A learned potential proposed the structures, r²SCAN+rVV10 converged them, and any other method is a single point on those. Where 17 saddles from the same search were set against experiments, mostly for small molecules on silicon and metals, r²SCAN+rVV10's energy from the gas was off by 0.38 eV on average (70% of their mean size), and too low in 16. Against seven measured activation energies of eliminations from silanes, halodisilanes and germanes in the gas, r²SCAN+rVV10 with zero-point terms was off by 0.18 eV on average (8%), and missed our mark on the changes between like reactions (0.28 eV off, or about 100% of their mean size). On those molecules ωB97M-V (7%) and CCSD(T) (5%) met our marks. The highest step of one atom's removal didn't predict the measured activation energies of eight whole etches of Si and SiO₂, and missed our mark. Three of those, all by halogens or their atoms, had a stage for which no path to a stable product was found, and the other five were off by 0.8 eV on average (about 80%). These checks, and any counts of repeated searches, are from calculations in our DFT code, another code. The quickest 26 of 28 steps that were searched afresh in both codes had the same sort of outcome, though in one a search found only a part of the path. Their r²SCAN+rVV10 barriers and other energies differed by a mean 0.018 eV (under 2%), and by at most 0.05 eV but for two reaction energies (0.13 and 0.28 eV), whose searches probably found different products. The other 2 weren't compared. RPBE has no dispersion term, so can put a state that dispersion binds, as it does a large adsorbed molecule, far too high. The methods' agreement is therefore also counted without it."], "members": [{"member": "HF", "note": "Its own record lists a doubt. In its adsorbed complex a proton is shared or has passed to a base.", "r²SCAN+rVV10": -1.67, "HSE06-D3(BJ)": -1.47, "rev-vdW-DF2": -1.55, "RPBE": -0.86}, {"member": "H₂O", "note": "Its own record lists a doubt. In its adsorbed complex a proton is shared or has passed to a base.", "r²SCAN+rVV10": -1.46, "HSE06-D3(BJ)": -1.3, "rev-vdW-DF2": -1.34, "RPBE": -0.55}, {"member": "NH₃", "note": "Its own record lists a doubt.", "r²SCAN+rVV10": -1.35, "HSE06-D3(BJ)": -1.23, "rev-vdW-DF2": -1.25, "RPBE": -0.46}, {"member": "a group of the surface", "note": "Its own record lists a doubt.", "r²SCAN+rVV10": -0.83, "HSE06-D3(BJ)": -0.76, "rev-vdW-DF2": -0.76, "RPBE": -0.4}, {"member": "none", "note": "Its own record lists a doubt.", "r²SCAN+rVV10": -0.83, "HSE06-D3(BJ)": -0.76, "rev-vdW-DF2": -0.76, "RPBE": -0.4}], "agreement": {"margin": 0.03, "all methods but RPBE": {"on_each_member's_sign": {"agree": 5, "disagree": 0}, "on_each_pair's_order": {"agree": 9, "disagree": 0, "too_close_to_tell": 1}}, "all methods": {"on_each_member's_sign": {"agree": 5, "disagree": 0}, "on_each_pair's_order": {"agree": 9, "disagree": 0, "too_close_to_tell": 1}}, "HSE06-D3(BJ) against r²SCAN+rVV10": {"on_each_member's_sign": {"agree": 5, "disagree": 0}, "on_each_pair's_order": {"agree": 9, "disagree": 0, "too_close_to_tell": 1}, "mean_difference": 0.124, "mean_absolute_difference_as_percent_of_the_mean_size": 10.1, "mean_absolute_difference_in_changes_between_members_as_percent_of_their_mean_size": 15.2}, "rev-vdW-DF2 against r²SCAN+rVV10": {"on_each_member's_sign": {"agree": 5, "disagree": 0}, "on_each_pair's_order": {"agree": 9, "disagree": 0, "too_close_to_tell": 1}, "mean_difference": 0.096, "mean_absolute_difference_as_percent_of_the_mean_size": 7.8, "mean_absolute_difference_in_changes_between_members_as_percent_of_their_mean_size": 6.5}, "RPBE against r²SCAN+rVV10": {"on_each_member's_sign": {"agree": 5, "disagree": 0}, "on_each_pair's_order": {"agree": 9, "disagree": 0, "too_close_to_tell": 1}, "mean_difference": 0.694, "mean_absolute_difference_as_percent_of_the_mean_size": 56.5, "mean_absolute_difference_in_changes_between_members_as_percent_of_their_mean_size": 61.5}}}, {"quantity": "the reaction energy, in eV", "methods_and_checks": ["Plane-wave PAW DFT on slabs in VASP 6.6.1, with no zero-point terms. A learned potential proposed the structures, r²SCAN+rVV10 converged them, and any other method is a single point on those. Where 17 saddles from the same search were set against experiments, mostly for small molecules on silicon and metals, r²SCAN+rVV10's energy from the gas was off by 0.38 eV on average (70% of their mean size), and too low in 16. Against seven measured activation energies of eliminations from silanes, halodisilanes and germanes in the gas, r²SCAN+rVV10 with zero-point terms was off by 0.18 eV on average (8%), and missed our mark on the changes between like reactions (0.28 eV off, or about 100% of their mean size). On those molecules ωB97M-V (7%) and CCSD(T) (5%) met our marks. The highest step of one atom's removal didn't predict the measured activation energies of eight whole etches of Si and SiO₂, and missed our mark. Three of those, all by halogens or their atoms, had a stage for which no path to a stable product was found, and the other five were off by 0.8 eV on average (about 80%). These checks, and any counts of repeated searches, are from calculations in our DFT code, another code. The quickest 26 of 28 steps that were searched afresh in both codes had the same sort of outcome, though in one a search found only a part of the path. Their r²SCAN+rVV10 barriers and other energies differed by a mean 0.018 eV (under 2%), and by at most 0.05 eV but for two reaction energies (0.13 and 0.28 eV), whose searches probably found different products. The other 2 weren't compared. RPBE has no dispersion term, so can put a state that dispersion binds, as it does a large adsorbed molecule, far too high. The methods' agreement is therefore also counted without it. A relay comes back unchanged, so it can't change this energy. Any differences here only show which forms of the surface and the product each case's search found."], "members": [{"member": "HF", "note": "Its own record lists a doubt. In its adsorbed complex a proton is shared or has passed to a base. It's to the lowest product found, which is at another bond or site than the path. The path's own is -1.07 eV in r²SCAN+rVV10.", "r²SCAN+rVV10": -1.49, "HSE06-D3(BJ)": -1.39, "rev-vdW-DF2": -1.33, "RPBE": -1.25}, {"member": "H₂O", "note": "Its own record lists a doubt. In its adsorbed complex a proton is shared or has passed to a base.", "r²SCAN+rVV10": -1.49, "HSE06-D3(BJ)": -1.38, "rev-vdW-DF2": -1.33, "RPBE": -1.24}, {"member": "NH₃", "note": "Its own record lists a doubt. It's to the lowest product found, which is at another bond or site than the path. The path's own is -0.97 eV in r²SCAN+rVV10.", "r²SCAN+rVV10": -1.5, "HSE06-D3(BJ)": -1.39, "rev-vdW-DF2": -1.33, "RPBE": -1.25}, {"member": "a group of the surface", "note": "Its own record lists a doubt. It's to the lowest product found. The path's own is -1.35 eV in r²SCAN+rVV10.", "r²SCAN+rVV10": -1.49, "HSE06-D3(BJ)": -1.39, "rev-vdW-DF2": -1.33, "RPBE": -1.24}, {"member": "none", "note": "Its own record lists a doubt. It's to the lowest product found, which is at another bond or site than the path. The path's own is -1.07 eV in r²SCAN+rVV10.", "r²SCAN+rVV10": -1.49, "HSE06-D3(BJ)": -1.39, "rev-vdW-DF2": -1.33, "RPBE": -1.25}], "agreement": {"margin": 0.03, "all methods but RPBE": {"on_each_member's_sign": {"agree": 5, "disagree": 0}, "on_each_pair's_order": {"agree": 0, "disagree": 0, "too_close_to_tell": 10}}, "all methods": {"on_each_member's_sign": {"agree": 5, "disagree": 0}, "on_each_pair's_order": {"agree": 0, "disagree": 0, "too_close_to_tell": 10}}, "HSE06-D3(BJ) against r²SCAN+rVV10": {"on_each_member's_sign": {"agree": 5, "disagree": 0}, "on_each_pair's_order": {"agree": 0, "disagree": 0, "too_close_to_tell": 10}, "mean_difference": 0.104, "mean_absolute_difference_as_percent_of_the_mean_size": 7.0, "mean_absolute_difference_in_changes_between_members_as_percent_of_their_mean_size": null}, "rev-vdW-DF2 against r²SCAN+rVV10": {"on_each_member's_sign": {"agree": 5, "disagree": 0}, "on_each_pair's_order": {"agree": 0, "disagree": 0, "too_close_to_tell": 10}, "mean_difference": 0.162, "mean_absolute_difference_as_percent_of_the_mean_size": 10.9, "mean_absolute_difference_in_changes_between_members_as_percent_of_their_mean_size": null}, "RPBE against r²SCAN+rVV10": {"on_each_member's_sign": {"agree": 5, "disagree": 0}, "on_each_pair's_order": {"agree": 0, "disagree": 0, "too_close_to_tell": 10}, "mean_difference": 0.246, "mean_absolute_difference_as_percent_of_the_mean_size": 16.5, "mean_absolute_difference_in_changes_between_members_as_percent_of_their_mean_size": null}}}]}